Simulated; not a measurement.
{"formula": "Rh6Ir2Pt", "space_group": "C2/m", "property": "Mössbauer parameters", "of": {"nucleus": "193Ir"}, "method": {"name": "r²SCAN", "program": "dft", "known_error": "These runs use's own PAW data, which differ from the ground state's."}, "notes": ["Spin–orbit coupling is left out, which can move the gradients at and beside Ir and Pt. In our tests it moved some heavy elements' by next to nothing, and Bi's in Bi₂Se₃ by over half."], "structure": {"cell": {"a": 8.548, "b": 3.824, "c": 8.114, "beta": 108.36}, "sites": [["Rh", "4i", 0.0018, 0, 0.3366], ["Rh", "4i", 0.3295, 0, 0.7744], ["Rh", "4i", 0.3338, 0, 0.1134], ["Ir", "4i", 0.3332, 0, 0.4446], ["Pt", "2a", 0, 0, 0]], "relaxed_in": "r²SCAN", "starting_structure": "a calculated one from the Alexandria database"}, "values": {"sites": {"Ir": {"isomer_shift_mm_per_s": 0.58, "quadrupole_splitting_mm_per_s": -0.11, "Vzz_1e21_V_per_m2": -0.69, "asymmetry": 0.64, "Vzz_axis": "along its bonds to Ir and Rh"}}}, "ground_state": {"method": "r²SCAN", "program": "dft", "energy_above_hull_meV_per_atom": 3, "magnetic_order": "none"}, "notes_on_the_results": {"notes": ["The parameters are for atoms at rest. Velocities are for the γ ray of 73 keV. The splitting has the sign of eQVzz, for the ground level's tabulated quadrupole moment Q of +751 mb (Stone, IAEA, INDC(NDS)-0833, 2021).", "At Ir, a coarser mesh of k-points changes the quadrupole splitting by 0.01 mm/s.", "By Löwdin's projections in the DFT code, Ir's d orbitals hold 7.80 electrons, and dxy + dx²−y² − (dxz + dyz)/2 − dz² is +0.01, with z along the axis of Vzz. These counts move charge from anions to cations, so they compare only between sites with like neighbours, and to about 0.03 electron. A positive imbalance makes Vzz more positive, but uneven p orbitals, which aren't counted, often outweigh it.", "The isomer shift is against Ir metal, from the density at the nucleus by a straight line that is fitted to the measured shifts of 7 sites. So few sites make the known error itself unsure, and five of them are complex ions, which we calculated in salts of our own choice."]}, "run_times": {"this_property": ["r²SCAN single point with electric field gradients (9 atoms, 3,456 k-points): 60 s on 16 vCPUs (Intel Xeon).", "r²SCAN single point with electric field gradients on a coarser k-mesh as a check (9 atoms, 1,600 k-points): 3.4 min on 4 vCPUs (Intel Xeon).", "r²SCAN single point (9 atoms, 768 k-points): 20 s on 16 vCPUs (AMD EPYC).", "Together these used 35 vCPU-minutes."]}}